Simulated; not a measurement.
{"formula": "ScTiCoRu", "space_group": "P4mm", "property": "relaxed structure and formation energy", "method": {"name": "r²SCAN", "program": "dft", "known_error": "On magnetic metals in our tests, it missed measured formation enthalpies by 0.08 eV per atom and volumes by 2% on average. Its competing phases and elements may have used any of our builds. Put on one zero, their energies agreed within 0.13 meV per atom in nine of ten, but about one magnetic run in fifty ended in another state."}, "notes": ["A learned potential took the relaxation's first steps, and DFT finished it. No distortion of lower symmetry was looked for, except any that an order of spins or orbitals brings, so the crystal may be unstable against one.", "The hull is built from a list of measured and predicted phases of these elements, in the same method. Most of those were relaxed by a learned potential and then loosely by DFT, which in a few left the potential's cell as it was.", "In our tests the cohesive energies of 22 transition metals missed by 0.4 eV per atom on average, and a compound carries its elements' errors in proportion.", "The states at the Fermi level are averaged over about 0.1 eV.", "Our list of phases has no other structure of this formula, so none was compared.", "r²SCAN puts the magnetic metals Cr, Fe and Co too low in energy beside many of their compounds, so one that has been made can seem unstable, most of all where that element is among its competing phases. In our tests, the formation energies of CoSb, Co₂P, Zr₂Co, HfCo₂, FeGe, FeSi and Cr₃Si lay about 0.1 to 0.2 eV per atom above measured ones, but those of Pt's alloys with Cr or Fe (CrPt₃, FePt, FePt₃ and Fe₃Pt) lay about as far below.", "r²SCAN can give a metal moments that are too large, or that the real one lacks, and can choose the wrong order."], "caution": "Some of these results are doubtful; see the notes after them.", "structure": {"cell": {"a": 3.104, "c": 6.184}, "sites": [["Sc", "1a", 0, 0, 0], ["Ti", "1a", 0, 0, 0.4946], ["Co", "1b", 0.5, 0.5, 0.263], ["Ru", "1b", 0.5, 0.5, 0.7264]], "relaxed_in": "r²SCAN", "before_relaxation": {"source": "a calculated one from the Alexandria database", "space_group": "P4mm", "cell": {"a": 3.104, "c": 6.176}, "sites": [["Sc", "1a", 0, 0, 0], ["Ti", "1a", 0, 0, 0.4895], ["Co", "1b", 0.5, 0.5, 0.262], ["Ru", "1b", 0.5, 0.5, 0.7255]]}}, "values": {"formation_energy_eV_per_atom": -0.552, "energy_above_hull_meV_per_atom": 15, "cohesive_energy_eV_per_atom": 5.49, "band_gap_eV": 0.0, "states_at_fermi_level_per_eV_per_atom": 0.31, "unenhanced_sommerfeld_coefficient_mJ_per_K2_per_mol_of_atoms": 0.73, "density_g_per_cm3": 7.05, "volume_Å3_per_atom": 14.89, "magnetic_order": "antiferromagnetic", "kind_of_order_is_decided_in_this_method": false, "net_moment_μB_per_formula_unit": 0.0, "dimensions_of_bonding": 3, "is_polar": true, "nearest_neighbours_Å": {"Ti–Co": 2.62, "Ti–Ru": 2.62, "Sc–Co": 2.73}, "neighbours": {"Sc": "4 Co at 2.73 Å, 4 Ru at 2.77 Å, 2 Ti at 3.06 and 3.13 Å and 4 Sc at 3.10 Å", "Ti": "4 Co at 2.62 Å, 4 Ru at 2.62 Å, 2 Sc at 3.06 and 3.13 Å and 4 Ti at 3.10 Å", "Co": "4 Ti at 2.62 Å, 4 Sc at 2.73 Å, 1 Ru at 2.87 Å and 4 Co at 3.10 Å", "Ru": "4 Ti at 2.62 Å, 4 Sc at 2.77 Å, 1 Co at 2.87 Å and 4 Ru at 3.10 Å"}, "lowest_mixture_of_other_formulas": [{"formula": "ScCo", "space_group": "Pm-3m", "share_of_atoms": 0.5, "formation_energy_eV_per_atom": -0.295, "structure_is_from": "the Materials Project"}, {"formula": "TiRu", "space_group": "Pm-3m", "share_of_atoms": 0.5, "formation_energy_eV_per_atom": -0.839, "structure_is_from": "the Materials Project"}], "energy_above_that_mixture_meV_per_atom": 15}, "notes_on_the_results": {"notes": ["The formation energy is relative to hcp Sc (ferromagnetic in r²SCAN, unlike the real metal; the moments lower that metal by about 40 meV per Sc atom), ω-Ti (lower in r²SCAN than its usual form), ferromagnetic fcc Co (lower in r²SCAN than its usual form) and hcp Ru.", "The magnetic order is undecided, since the lowest states are too close to rank with confidence."]}, "run_times": {"relaxation_and_ground_state": ["The learned potential PET-OMat, first guess at the structure, which DFT may not use (4 atoms): 11 s on 4 vCPUs (AMD EPYC).", "r²SCAN single point, 11 runs: from 7 s (4 atoms, 810 k-points, light settings) to 28 s (8 atoms, 400 k-points, spin-polarised, light settings) on 4 vCPUs (AMD EPYC), summing to 3.2 min.", "r²SCAN single point, 3 runs (spin-polarised): from 18 s (8 atoms, 1,800 k-points) to 29 s (16 atoms, 256 k-points, light settings) on 16 vCPUs (AMD EPYC), summing to 73 s.", "r²SCAN relaxation (4 atoms, 600 k-points, spin-polarised, 6 steps): 31 s on 4 vCPUs (AMD EPYC).", "r²SCAN relaxation, 3 runs (spin-polarised): from 10 s (8 atoms, 288 k-points, 5 steps) to 27 s (4 atoms, 3,388 k-points, 6 steps) on 16 vCPUs (AMD EPYC), summing to 56 s.", "r²SCAN single point with band energies (8 atoms, 1,800 k-points, bands at 198 k-points, spin-polarised): 29 s on 16 vCPUs (AMD EPYC).", "Together these used 58 vCPU-minutes."]}}